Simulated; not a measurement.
{"formula": "RbCu2F4", "space_group": "I4_1/a", "property": "band gap", "method": {"name": "HSE06, without phonons or spin–orbit coupling", "program": "dft", "known_error": "In our tests HSE06 and r²SCAN disagreed on which magnets are half-metals, as on Co₂MnSi and Co₂FeSi, and we have no test of one spin's gap against measurement."}, "notes": ["HSE06 exaggerates a metal's splitting of the spins, and can make a half-metal of one that really has no such gap, or no moments.", "The calculation keeps the crystal's symmetry, so it could miss a gap that needs orbitals or charges to order, or atoms to pair.", "The remaining notes are on the crystal's structure and ground state.", "Without a U, r²SCAN can turn an insulating oxide or halide with moments into a metal.", "r²SCAN can give a metal moments that are too large, or that the real one lacks, and can choose the wrong order."], "caution": "The crystal's structure or ground state is in some doubt; see the notes after the results.", "structure": {"origin_choice": 2, "cell": {"a": 6.411, "c": 10.48}, "sites": [["Rb", "4a", 0, 0.25, 0.125], ["Cu", "8d", 0, 0, 0.5], ["F", "16f", 0.1374, 0.0024, 0.3327]], "relaxed_in": "r²SCAN", "starting_structure": "a calculated one from the Alexandria database"}, "values": {"band_gap_eV": 0.0, "gap_of_one_spin_eV": 3.99, "sizes_of_the_largest_moments_within_atomic_spheres_μB": {"Cu": 0.42}}, "ground_state": {"method": "r²SCAN", "program": "dft", "energy_above_hull_meV_per_atom": 99, "band_gap_eV": 0.0, "magnetic_order": "ferromagnetic", "kind_of_order_is_decided_in_this_method": false}, "notes_on_the_results": {"notes": ["It is a half-metal in HSE06: the majority spin has a gap of 3.99 eV, with the Fermi level about 2.5 eV above the gap's lower edge.", "In r²SCAN it is a half-metal too.", "The remaining notes are on the crystal's structure and ground state.", "The magnetic order is undecided, since the lowest states are too close to rank with confidence."]}, "run_times": {"this_property": ["HSE06 single point with band energies, 2 runs (14 atoms, 75 k-points, bands at 9 k-points, spin-polarised): 65 to 72 s each on 16 vCPUs (Intel Xeon).", "PBEsol+U single point, 2 runs (14 atoms, 16 k-points, spin-polarised): 7 s each on 4 vCPUs (Intel Xeon).", "PBEsol+U search for the lowest filling of the orbitals (14 atoms, 16 k-points, spin-polarised, light settings): 31 s on 4 vCPUs (Intel Xeon).", "Together these used 40 vCPU-minutes."]}}